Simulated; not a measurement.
{"formula": "CoNi3", "space_group": "I4/mmm", "property": "plasma frequency and Fermi velocity", "method": {"name": "r²SCAN", "program": "The DFT code and BoltzTraP2 26.3.1", "known_error": "In our tests on 28 metals, its plasma frequencies missed the measured ones by 13% in the median and were mostly too high, most of all in the magnets Fe and FeSn, at 1.7 and 2.6 times the measured."}, "notes": ["BoltzTraP2 interpolated the bands from 1221 irreducible k-points. The sums over the Fermi surface are at 300 K, without spin–orbit coupling. The plasma frequency is Drude's, unscreened. All electrons are taken to have one mean free path λ, which isn't calculated. Correlations that make electrons heavier are left out.", "These are the figures of the magnetic order that is given, and can change much with that order.", "The remaining notes are on the crystal's structure and ground state.", "r²SCAN puts the magnetic metals Cr, Fe and Co too low in energy beside many of their compounds, so one that has been made can seem unstable, most of all where that element is among its competing phases.", "r²SCAN can give a metal moments that are too large, or that the real one lacks, and can choose the wrong order."], "values": {"plasma_frequency_eV": 6.74, "rms_fermi_velocity_1e5_m_per_s": 3.94, "resistivity_times_mean_free_path_1e-16_ohm_m2": 5.87, "lowest_plasma_frequency_eV": 6.48, "highest_plasma_frequency_eV": 6.87, "resistivity_times_mean_free_path_along_best_axis_1e-16_ohm_m2": 5.47, "resistivity_times_mean_free_path_along_worst_axis_1e-16_ohm_m2": 6.88, "spin_polarisation_of_current_percent": 50}, "structure": {"cell": {"a": 3.467, "c": 7.019}, "sites": [["Co", "2a", 0, 0, 0], ["Ni", "2b", 0, 0, 0.5], ["Ni", "4d", 0, 0.5, 0.25]], "relaxed_in": "r²SCAN", "starting_structure": "a calculated one from the Alexandria database"}, "ground_state": {"method": "r²SCAN", "program": "dft", "energy_above_hull_meV_per_atom": 25, "magnetic_order": "ferromagnetic"}, "notes_on_the_results": {"notes": ["The plasma frequency is 6.87 eV in the ab plane and 6.48 along c, with a root mean square of 6.74.", "The resistivity times λ is 5.47 × 10⁻¹⁶ Ω m² in the ab plane and 6.88 along c, with a harmonic mean of 5.87.", "The mean plasma frequency is 5.84 eV for the majority spin and 3.37 eV for the minority spin, which add in squares. In these sums the two spins have 0.14 and 1.04 states per eV and atom, with root-mean-square velocities of 9.93 and 2.10 × 10⁵ m/s. With one relaxation time, the current's spin polarisation is 50%, in favour of the majority spin.", "The remaining notes are on the crystal's structure and ground state.", "Another structure of this formula, one built by analogy with a form of CoPt₃, in space group R-3m, lies 9 meV per atom below the crystal."]}, "run_times": {"this_property": ["r²SCAN single point with band energies, 6 runs (4 atoms, 5,488 k-points, spin-polarised): from 15 s (bands at 320 k-points) to 21 s (bands at 611 k-points) on 16 vCPUs (AMD EPYC), summing to 1.8 min.", "BoltzTraP2, band interpolation and Boltzmann transport, 3 runs (4 atoms): from 22 s (10 bands, 183 irreducible k-points) to 30 s (11 bands, 1,221 irreducible k-points) on 4 vCPUs (AMD EPYC), summing to 75 s.", "Together these used 33 vCPU-minutes."]}}